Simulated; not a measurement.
{"formula": "Cs2B12I12", "space_group": "R-3", "property": "effective masses", "method": {"name": "r²SCAN+rVV10 without spin–orbit coupling or phonons, as the bare bands' conductivity masses, averaged over each edge's carriers at 300 K", "program": "The DFT code and BoltzTraP2 26.3.1", "known_error": "We have no test on bands as narrow as its holes', whose masses depend strongly on the functional, and whose real carriers often hop as small polarons, while in our tests the electrons' masses of 12 semiconductors were 8% off HSE06's."}, "notes": ["A carrier's mass is the harmonic mean over directions.", "The distance to the next band is the least at one k-point, among the states within 0.1 eV of the edge.", "A density-of-states mass gives the effective density of states at 300 K, and can lie under the conductivity mass where a band isn't parabolic.", "Spin–orbit coupling on its heavy atoms can change the masses markedly.", "Values are capped at 50 mₑ. A heavier mass is only rough, and the interpolation's noise can make it far too light.", "Coordinates of k are in the reciprocal axes of the conventional cell.", "The remaining notes are on the crystal's structure and ground state.", "The gap in r²SCAN+rVV10 is typically 20 to 30% too narrow, by our tests.", "With spin–orbit coupling a gap in r²SCAN+rVV10 is usually too narrow, so it needn't be nearer the real one than the gap without."], "caution": "The crystal's structure or ground state is in some doubt; see the notes after the results.", "structure": {"cell": {"a": 10.412, "c": 49.985}, "sites": [["Cs", "6c", 0, 0, 0.1263], ["Cs", "6c", 0, 0, 0.2879], ["B", "18f", 0.0233, 0.1088, 0.527], ["B", "18f", 0.0385, 0.1755, 0.4935], ["B", "18f", 0.0348, 0.9229, 0.9731], ["B", "18f", 0.0562, 0.8748, 0.0064], ["I", "18f", 0.0224, 0.7546, 0.1831], ["I", "18f", 0.0488, 0.2458, 0.5616], ["I", "18f", 0.0472, 0.2557, 0.6509], ["I", "18f", 0.0765, 0.8236, 0.9384]], "relaxed_in": "r²SCAN+rVV10", "starting_structure": "a calculated one from the Materials Project"}, "values": {"electron_mass_mₑ": 1.2, "electron_masses_by_direction_mₑ": {"in the ab plane": 0.9, "along c": 4.2}, "electron_density_of_states_mass_mₑ": 1.0, "effective_density_of_conduction_states_at_300_K_per_cm3": 2.7e+19, "conduction_bottom_at": "Γ", "distance_to_the_next_conduction_band_eV": 0.46, "hole_mass_mₑ": 5.3, "hole_masses_by_direction_mₑ": {"in the ab plane": 3.5, "along c": "over 50"}, "hole_density_of_states_mass_mₑ": 7.6, "effective_density_of_valence_states_at_300_K_per_cm3": 5.3e+20, "valence_top_at": "zone-boundary point k = (0.5, 0, 0.5)", "distance_to_the_next_valence_band_eV": 0.01}, "ground_state": {"method": "r²SCAN+rVV10", "program": "dft", "energy_above_hull_meV_per_atom": 0, "magnetic_order": "none"}, "notes_on_the_results": {"notes": ["Holes, whose edge lies at the zone-boundary point k = (0.5, 0, 0.5): 3.54 mₑ in the ab plane and 170 along c, with a harmonic mean of 5.25. Their density-of-states mass, with all bands and valleys, is 7.63 mₑ. At the edge's own wavevector, the next band lies 0.04 eV lower. Among the states within 0.1 eV of the edge, that vertical distance falls to about 0.01 eV.", "The remaining notes are on the crystal's structure and ground state.", "The ground state's band edges weren't searched for again with spin–orbit coupling, so its gap with that may be too wide."]}, "run_times": {"this_property": ["r²SCAN+rVV10 single point with band energies, 6 runs (52 atoms, 16 k-points): from 26 s (bands at 8 k-points) to 6.3 min (bands at 320 k-points) on 16 vCPUs, summing to 18 min.", "BoltzTraP2, band interpolation and Boltzmann transport (52 atoms, 9 bands, 543 irreducible k-points): 4 s on 4 vCPUs (AMD EPYC).", "Together these used 4.7 vCPU-hours."]}}